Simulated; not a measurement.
{"series": "Capture at the (0/-1) level of defects on a site of Ca in fluorite CaF₂", "what_changes": "the atom that is put in", "about": "These values are gathered from the members' own records, and the series may have further members that aren't given here. A pair of members is compared in the methods that have both. The methods disagree on it if two put it in opposite orders, each by more than any stated margin, and it's otherwise too close to tell if one is within that margin. Signs are counted likewise. A percentage is null where the mean size is within the margin. Agreement between methods doesn't show that they're right.", "quantities": [{"quantity": "the level above the valence band, in eV", "methods_and_checks": ["DFT, in supercells of 120 to 224 sites, with the screened hybrid HSE06, r²SCAN with 1/ε∞ of exact exchange (DD-r²SCAN), the middle-range hybrid HISS and plain r²SCAN. Each has its own band edges and its own curves, along the line between the two charges' minima. A small v is a vacancy. HSE06's levels passed their lab check, missing 55 measured ones, mostly in Si, Ge and GaN, by 0.13 eV on average (10% of the gap), while HISS's and r²SCAN's failed it. HSE06's differences within a host missed by 0.14 eV, nearly their own mean size, its only three in oxides were about 0.4 eV too shallow, and no gate oxide or silicon nitride was checked."], "members": [{"member": "v_Ca", "note": "Its own record has further notes.", "HSE06": 1.65, "r²SCAN": 0.53}, {"member": "Na_Ca", "HSE06": 1.21, "DD-r²SCAN": 3.23, "HISS": 1.73, "r²SCAN": 0.26}], "agreement": {"margin": 0.03, "all methods": {"on_each_member's_sign": {"agree": 2, "disagree": 0}, "on_each_pair's_order": {"agree": 1, "disagree": 0}}, "r²SCAN against HSE06": {"on_each_member's_sign": {"agree": 2, "disagree": 0}, "on_each_pair's_order": {"agree": 1, "disagree": 0}, "mean_difference": -1.03, "mean_absolute_difference_as_percent_of_the_mean_size": 72.4, "mean_absolute_difference_in_changes_between_members_as_percent_of_their_mean_size": 38.6}}}, {"quantity": "the mean of the two charges' relaxation energies, in eV", "methods_and_checks": ["DFT, in supercells of 120 to 224 sites, with the screened hybrid HSE06, r²SCAN with 1/ε∞ of exact exchange (DD-r²SCAN), the middle-range hybrid HISS and plain r²SCAN. Each has its own band edges and its own curves, along the line between the two charges' minima. A small v is a vacancy. These missed their lab check: 20 in HSE06, mostly in GaN, were too large by 0.17 eV on average (53% of their mean), as an offset and not a factor, though changes within a host were good to 28%."], "members": [{"member": "v_Ca", "note": "Its own record has further notes. r²SCAN's rests on an extended curve.", "HSE06": 4.08, "r²SCAN": 2.76}, {"member": "Na_Ca", "note": "HSE06's and HISS's rest on an extended curve.", "DD-r²SCAN": 3.2, "HISS": 2.97}]}, {"quantity": "the classical barrier to capturing a hole, in eV, where the level is in the gap and the curves give one under 2.5", "methods_and_checks": ["DFT, in supercells of 120 to 224 sites, with the screened hybrid HSE06, r²SCAN with 1/ε∞ of exact exchange (DD-r²SCAN), the middle-range hybrid HISS and plain r²SCAN. Each has its own band edges and its own curves, along the line between the two charges' minima. A small v is a vacancy. These missed their lab check: half of 16 in HSE06 were 0.12 to 2.3 eV where the measured activation energy is under 0.09, so a high one doesn't show that the real capture is slow."], "members": [{"member": "v_Ca", "note": "Its own record has further notes. r²SCAN's rests on an extended curve."}, {"member": "Na_Ca", "note": "HSE06's is 0.2 to 0.3, by where the extension begins. DD-r²SCAN's and HISS's rest on an extended curve.", "DD-r²SCAN": 0.04, "HISS": 0.05}]}]}